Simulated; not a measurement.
{"formula": "Zr2TiC2", "space_group": "C2/m", "property": "electric field gradients and quadrupole couplings", "method": {"name": "r²SCAN", "program": "dft", "known_error": "In our tests on 74 crystals, 83 quadrupole couplings of various elements lay typically 10% from the measured ones, and within 25% four times in five, though small ones can be far off."}, "notes": ["The gradients are for atoms at rest. Vzz is the tensor's principal value of largest size. A coupling is the size of eQVzz/h, for the isotope's tabulated quadrupole moment Q (Stone, IAEA, INDC(NDS)-0833, 2021). A site's number counts its element's sites in the structure's order."], "caution": "Some of these results are doubtful; see the notes after them.", "values": {"sites": {"Zr1": {"Vzz_1e21_V_per_m2": 4.53, "asymmetry": 0.85, "isotope": "91Zr", "quadrupole_coupling_size_MHz": 19.3, "highest_NQR_line_MHz": 5.23}, "Zr2": {"Vzz_1e21_V_per_m2": 5.97, "asymmetry": 0.19, "isotope": "91Zr", "quadrupole_coupling_size_MHz": 25.4, "highest_NQR_line_MHz": 7.57}, "Ti": {"Vzz_1e21_V_per_m2": -9.91, "asymmetry": 0.8, "Vzz_axis": "towards a neighbouring C", "isotope": "49Ti", "quadrupole_coupling_size_MHz": 59.2, "highest_NQR_line_MHz": 11.8}, "C1": {"Vzz_1e21_V_per_m2": 0.57, "asymmetry": 0.35}, "C2": {"Vzz_1e21_V_per_m2": -0.9, "asymmetry": 0.64}}}, "structure": {"cell": {"a": 10.416, "b": 4.702, "c": 6.445, "beta": 112.71}, "sites": [["Zr", "4i", 0.0168, 0, 0.2513], ["Zr", "4i", 0.3315, 0, 0.9128], ["Ti", "4i", 0.3479, 0, 0.4032], ["C", "4i", 0.1717, 0, 0.091], ["C", "4i", 0.4962, 0, 0.7347]], "relaxed_in": "r²SCAN", "starting_structure": "a calculated one from the Alexandria database"}, "ground_state": {"method": "r²SCAN", "program": "dft", "energy_above_hull_meV_per_atom": 65, "magnetic_order": "none"}, "notes_on_the_results": {"notes": ["At Zr1, Zr2, C1 and C2, a coarser mesh of k-points may change the gradient by up to a quarter, or by 0.04 × 10²¹ V/m² where it is small.", "Where the asymmetry is near 1, Vzz's sign and axis say little."]}, "run_times": {"this_property": ["r²SCAN single point with electric field gradients, 2 runs (10 atoms): 13 s (1,470 k-points) and 28 s (3,024 k-points) on 16 vCPUs (AMD EPYC)."]}}